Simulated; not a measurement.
{"formula": "Li2AgReCl8", "space_group": "P2/m", "property": "electric field gradients and quadrupole couplings", "method": {"name": "r²SCAN+rVV10", "program": "dft", "known_error": "In our tests on 74 crystals, none a known magnet or with a U, 83 quadrupole couplings lay typically 10% from the measured ones, but small ones can be far off, and in four salts with nearly degenerate d orbitals Fe's Mössbauer splittings were mostly 1.6 to 3 times too large."}, "notes": ["The gradients are for atoms at rest. Vzz is the tensor's principal value of largest size. A coupling is the size of eQVzz/h, for the isotope's tabulated quadrupole moment Q (Stone, IAEA, INDC(NDS)-0833, 2021). A site's number counts its element's sites in the structure's order. The gradients are calculated with harder PAW data than usual, which can change the gradients at elements other than Re by about a tenth.", "Spin–orbit coupling is left out, which can move the gradients at and beside Re. In our tests it moved some heavy elements' by next to nothing, and Bi's in Bi₂Se₃ by over half.", "The gradients are those of the magnetic state, whose order, uneven filling of the orbitals or slight distortion can give a site a gradient or an asymmetry that the structure's symmetry forbids. Where it makes a site's atoms differ, the largest is given. An NQR line leaves out the hyperfine field of that order, which would split it.", "The remaining notes are on the crystal's structure and ground state.", "The ground state's two gaps alone don't show whether spin–orbit coupling has inverted the bands.", "Without a U, the gap in r²SCAN+rVV10 of a compound with moments on an open d shell can be several times too narrow.", "The magnetic orders were compared without spin–orbit coupling, which is strong on Re, and can change which is lowest.", "r²SCAN+rVV10 can choose the wrong magnetic order, or give one to a crystal that really has none."], "caution": "Some of these results are doubtful; see the notes after them.", "values": {"sites": {"Li": {"Vzz_1e21_V_per_m2": 0.094, "asymmetry": 0.08, "isotope": "7Li", "quadrupole_coupling_size_MHz": 0.091, "highest_NQR_line_MHz": 0.046}, "Ag": {"Vzz_1e21_V_per_m2": 2.15, "asymmetry": 0.07}, "Re": {"Vzz_1e21_V_per_m2": -4.53, "asymmetry": 0.22, "Vzz_axis": "towards a neighbouring Cl", "isotope": "187Re", "quadrupole_coupling_size_MHz": 213, "highest_NQR_line_MHz": 63.2}, "Cl1": {"Vzz_1e21_V_per_m2": 16.0, "asymmetry": 0.33, "isotope": "35Cl", "quadrupole_coupling_size_MHz": 31.6, "highest_NQR_line_MHz": 16.1}, "Cl2": {"Vzz_1e21_V_per_m2": 15.7, "asymmetry": 0.25, "isotope": "35Cl", "quadrupole_coupling_size_MHz": 31.0, "highest_NQR_line_MHz": 15.7}, "Cl3": {"Vzz_1e21_V_per_m2": 13.5, "asymmetry": 0.88, "isotope": "35Cl", "quadrupole_coupling_size_MHz": 26.6, "highest_NQR_line_MHz": 14.9}}}, "structure": {"cell": {"a": 5.663, "b": 7.732, "c": 5.968, "beta": 94.55}, "sites": [["Li", "2i", 0, 0.2432, 0], ["Ag", "1g", 0.5, 0, 0.5], ["Re", "1h", 0.5, 0.5, 0.5], ["Cl", "2m", 0.2167, 0, 0.1778], ["Cl", "2n", 0.2345, 0.5, 0.1751], ["Cl", "4o", 0.2789, 0.2834, 0.6588]], "relaxed_in": "r²SCAN+rVV10", "starting_structure": "a calculated one from the Alexandria database"}, "ground_state": {"method": "r²SCAN+rVV10", "program": "dft", "energy_above_hull_meV_per_atom": 26, "magnetic_order": "antiferromagnetic"}, "notes_on_the_results": {"notes": ["By Löwdin's projections, Re's d orbitals hold 5.28 electrons, and dxy + dx²−y² − (dxz + dyz)/2 − dz² is −0.09, with z along the axis of Vzz. These counts move charge from anions to cations, so they compare only between sites with like neighbours, and to about 0.03 electron. A positive imbalance makes Vzz more positive, but uneven p orbitals, which aren't counted, often outweigh it.", "Where the asymmetry is near 1, Vzz's sign and axis say little.", "The remaining notes are on the crystal's structure and ground state.", "The crystal's strongest bonds, judged by their lengths, formed layers before its relaxation, and now form a three-dimensional network."]}, "run_times": {"this_property": ["r²SCAN+rVV10 single point with electric field gradients (24 atoms, 180 k-points, spin-polarised, 800 eV cutoff): 2.6 min on 16 vCPUs (Intel Xeon).", "r²SCAN+rVV10 single point (24 atoms, 180 k-points, spin-polarised): 45 s on 16 vCPUs (Intel Xeon).", "Together these used 53 vCPU-minutes."]}}